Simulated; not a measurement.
{"formula": "CdS", "space_group": "P6_3mc", "property": "the optical frequencies, with the atoms that move in each", "method": {"name": "lattice dynamics at Γ, starting from the crystal as relaxed in MS2", "program": "VASP 6.6.1", "run_in": "MS2", "as_run": ["VASP calculated the vibrations at Γ from displacements in MS2, for the relaxed crystal."], "in_general": "The harmonic frequencies at the zone centre of the primitive cell are calculated in the ground state's own method and magnetic order, for a metal or an insulator. They leave out the longitudinal shift, anharmonicity and the rest of the zone, so they can't show that a crystal is stable. Against 15 or more crystals' measurements, r²SCAN's and HSE06's highest frequency was typically 2 or 3% off, more if soft. Our DFT code gives the force constants, or VASP the forces on displaced atoms, from which our own scripts take them. The scripts impose the crystal's symmetry and the acoustic sum rule, and find the modes."}, "notes": ["VASP calculated the vibrations at Γ from displacements in MS2, for the relaxed crystal."], "structure": {"cell": {"a": 4.157, "c": 6.749}, "sites": [["Cd", "2b", "1/3", "2/3", 0], ["S", "2b", "1/3", "2/3", 0.377]], "relaxed_in": "MS2", "starting_structure": "a measured one from the Crystallography Open Database"}, "values": {"lowest_optical_vibration_at_Γ_in_cm⁻¹": 41, "highest_vibration_at_Γ_without_the_longitudinal_shift_in_cm⁻¹": 296}, "notes_on_the_results": {"notes": ["Optical vibrations at Γ in cm⁻¹, each with the element that has the largest share of its kinetic energy: 41 (×2, 83% Cd), 132 (97% Cd), 226 (78% S), 233 (×2, 78% S), 246 (×2, 83% S), 296 (97% S). In a polar crystal these are the transverse frequencies.", "Each element's frequency in cm⁻¹, if one of its atoms moved in every primitive cell, all in step, with the other atoms held, as a root mean square over sites and directions: Cd 114 and S 228. The root mean square of all the frequencies at Γ, with the three acoustic ones as zero, is 180 cm⁻¹."]}, "run_times": {"this_calculation": ["VASP, MS2 forces in one displaced cell for Γ phonons, 4 runs (4 atoms, 196 k-points): 42 to 49 s each on 16 vCPUs (AMD EPYC), summing to 3.0 min."]}}